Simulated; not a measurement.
{"formula": "LaY4Cu5", "space_group": "P4/mmm", "property": "plasma frequency and Fermi velocity", "method": {"name": "r²SCAN", "program": "The DFT code and BoltzTraP2 26.3.1", "known_error": "In our tests on 28 metals, its plasma frequencies missed the measured ones by 13% in the median and were mostly too high, most of all in the magnets Fe and FeSn, at 1.7 and 2.6 times the measured."}, "notes": ["BoltzTraP2 interpolated the bands from 630 irreducible k-points. The sums over the Fermi surface are at 300 K, without spin–orbit coupling. The plasma frequency is Drude's, unscreened. All electrons are taken to have one mean free path λ, which isn't calculated. Correlations that make electrons heavier are left out."], "structure": {"cell": {"a": 3.489, "c": 17.577}, "sites": [["La", "1a", 0, 0, 0], ["Y", "2g", 0, 0, 0.2062], ["Y", "2g", 0, 0, 0.4021], ["Cu", "1d", 0.5, 0.5, 0.5], ["Cu", "2h", 0.5, 0.5, 0.1144], ["Cu", "2h", 0.5, 0.5, 0.3035]], "relaxed_in": "r²SCAN", "starting_structure": "a calculated one from the Alexandria database"}, "values": {"plasma_frequency_eV": 4.8, "rms_fermi_velocity_1e5_m_per_s": 5.58, "resistivity_times_mean_free_path_1e-16_ohm_m2": 12.3, "lowest_plasma_frequency_eV": 3.93, "highest_plasma_frequency_eV": 5.18, "resistivity_times_mean_free_path_along_best_axis_1e-16_ohm_m2": 10.6, "resistivity_times_mean_free_path_along_worst_axis_1e-16_ohm_m2": 17.6}, "ground_state": {"method": "r²SCAN", "program": "dft", "energy_above_hull_meV_per_atom": 30, "magnetic_order": "none"}, "notes_on_the_results": {"notes": ["The plasma frequency is 5.18 eV in the ab plane and 3.93 along c, with a root mean square of 4.80. On their own k-mesh, these sums have 0.61 states per eV and atom at the Fermi level.", "The resistivity times λ is 10.6 × 10⁻¹⁶ Ω m² in the ab plane and 17.6 along c, with a harmonic mean of 12.3."]}, "run_times": {"this_property": ["r²SCAN single point with band energies (10 atoms, 256 k-points, bands at 56 k-points): 24 s on 4 vCPUs (AMD EPYC).", "r²SCAN single point with band energies, 6 runs (10 atoms, 256 k-points): from 8 s (bands at 112 k-points) to 25 s (bands at 320 k-points) on 16 vCPUs (AMD EPYC), summing to 1.9 min.", "BoltzTraP2, band interpolation and Boltzmann transport, 4 runs (10 atoms, 9 bands): from 5 s (112 irreducible k-points) to 8 s (630 irreducible k-points) on 4 vCPUs (AMD EPYC), summing to 26 s.", "Together these used 34 vCPU-minutes."]}}